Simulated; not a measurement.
{"formula": "K2Mg2AsP", "space_group": "P4mm", "property": "point defect", "of": {"defect": "interstitial H"}, "method": {"name": "r²SCAN+rVV10 supercell at one k-point, searched from several starting structures in PBEsol, corrected for its size, and set against HSE06's band edges", "program": "VASP 6.6.1, with our DFT code for the band edges and the permittivity, and pydefect 0.10.1 for the correction", "known_error": "Hydrogen's levels were 0.07 eV from measured ones on average in eight semiconductors; formation energies were 0.5 eV off for Schottky and Frenkel pairs, nearly all in halides, and a like calculation of neutral oxygen vacancies was 0.8 eV off."}, "notes": ["Charges from +1 to −1 were calculated, in a supercell of 48 atoms whose images lie 11.8 Å apart. There, at one mean-value k-point, away from Γ, VASP relaxed eleven defect structures with PBEsol, and then, with r²SCAN+rVV10, the best at each charge that the defect held. A relaxation stops, often at its first step in the second functional, once it is predicted to gain under 4 meV more in the first or 8 meV in the second, and that gain is counted. One that runs out of steps may have up to 50 meV left. The size correction (after Kumagai and Oba) uses a static permittivity of 8.2 to 11.2 by axis.", "H₂ is taken as no richer than at 1000 K and 1 bar, and all else is at 0 K.", "Only its likeliest places were calculated, so a lower one may have been missed. Only the nearest neighbours are listed, so longer bonds may be left out.", "The remaining notes are on the crystal's structure and ground state.", "The gap in r²SCAN+rVV10 is typically 20 to 30% too narrow, by our tests."], "caution": "Some of these results are doubtful; see the notes after them.", "structure": {"cell": {"a": 4.481, "c": 7.607}, "sites": [["K", "1a", 0, 0, 0], ["K", "1b", 0.5, 0.5, 0.2791], ["Mg", "2c", 0.5, 0, 0.645], ["As", "1a", 0, 0, 0.4495], ["P", "1b", 0.5, 0.5, 0.8278]], "relaxed_in": "r²SCAN+rVV10", "starting_structure": "a calculated one from the Open Quantum Materials Database"}, "values": {"host_band_gap_eV": 2.27, "stable_charges": [1, -1], "further_charges_may_be_stable": true, "transition_levels": [{"charges": "+1/-1", "above_valence_band_eV": 1.44, "below_conduction_band_eV": 0.83}], "formation_energy_with_fermi_level_at_valence_band_top_eV": {"+1": 0.34, "-1": 3.22}, "formation_energy_with_fermi_level_in_mid_gap_eV": 1.47, "growth_for_these_energies": {"favours_the_defect": "most", "chemical_potentials_from_elements_at_0_K_eV": {"H": -0.71}, "in_equilibrium_with": ["H₂ gas at 1000 K and 1 bar"]}}, "ground_state": {"method": "r²SCAN+rVV10", "program": "our DFT code", "energy_above_hull_meV_per_atom": 2, "magnetic_order": "none"}, "notes_on_the_results": {"notes": ["Aligned by the mean electrostatic potential, HSE06's valence-band top lies 0.25 eV below r²SCAN+rVV10's, and its conduction-band bottom level with r²SCAN+rVV10's, whose gap is 2.03 eV with the supercell's settings. Unless it is said below, a deep level stays put while those edges move, so its depth changes by that edge's shift.", "The level (+1/−1) takes more than one electron at once, but there the charge 0 lies 0.03 eV higher with its electron self-trapped (and its self-interaction taken out), so near that a negative U isn't shown.", "At a charge of +1, it has 1 P at 1.44 Å. At a charge of −1, it has 4 K at 2.38 Å.", "The following capture's numbers are only for information, and aren't settled, since one of its two states is never stable. At a charge of 0 the defect can capture a hole from the valence-band top, which frees 1.47 eV. The atoms then move, by 1.8 amu^½ Å in mass-weighted distance, and give 1.03 eV to phonons, so the emission peaks at 0.44 eV. Of that relaxation, 0.11 eV is the correction for the cell's size, mostly for the ions' polarisation beyond it. The motion and its forces are only those within the cell. By the forces that set off that motion, the phonons' mean energy is 127 meV, and so the Huang–Rhys factor is 8.1. That makes the band 0.85 eV wide at half its height in the cold, and 0.86 eV at 300 K. The two states' parabolas cross 0.05 eV up, which is the classical barrier to capture without light. Any error in HSE06's gap passes into these energies. This capture is at the level (+1/0), 1.47 eV above the valence-band top and 0.80 eV below the conduction-band bottom. That isn't among the levels above, since the state at a charge of 0 misses being stable by 0.03 eV where it comes nearest. In that state the electron traps itself. 29% of its orbital is on one P, with 20% on one H, 7% on one K and 6% on one As nearby. The P's bond to H, of 1.44 Å, lengthens by 0.36 Å, its 4 bonds to Mg, of 2.68 Å, shorten by between 0.01 and 0.05 Å, and its 5 bonds to K, of 3.55 to 3.84 Å, shorten by between 0.06 and 0.23 Å.", "With the Fermi level at the valence-band top, the formation energy is 1.81 eV at a charge of 0. By these runs that charge is never stable."]}, "run_times": {"this_property": ["Our DFT code, r²SCAN single point, 2 runs (6 atoms): 7 s (75 k-points) and 12 s (294 k-points) on 4 vCPUs (Intel Xeon).", "Our DFT code, r²SCAN single point with band energies, 3 runs (6 atoms): from 5 s (128 k-points, bands at 4 k-points) to 18 s (75 k-points, bands at 64 k-points) on 4 vCPUs, summing to 29 s.", "Our DFT code, HSE06 single point with band energies (6 atoms, 75 k-points, bands at 2 k-points): 14 s on 16 vCPUs (AMD EPYC).", "Our DFT code, r²SCAN DFPT Γ-point phonons, permittivity and Born charges with their ground state (6 atoms, 100 k-points, further k-points of its own for the field's response): 39 s on 4 vCPUs (AMD EPYC).", "pydefect, finite-size charge corrections, 17 runs: 2 to 3 s each on 4 vCPUs (AMD EPYC), summing to 38 s.", "Its runs, timed or not, include those on the perfect crystal, and any on an element, but not those behind its hull of competing phases."]}}